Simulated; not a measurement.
{"formula": "LaAg2SnSi", "space_group": "I4mm", "property": "optical response and colour of a metal", "method": {"name": "r²SCAN", "program": "dft", "known_error": "In our tests on 21 metals, its reflectance near 633 nm missed the measured one by 4 percentage points in the median, but by 19 to 28 in copper, TiN and AuAl₂, and in an earlier test by 38 in VN."}, "notes": ["The spectrum is that of independent particles, without local fields or spin–orbit coupling. The free electrons' damping isn't calculated, but taken as 0.1 eV. The transitions between bands are smeared by 0.1 eV, and their lifetimes, which would smooth peaks and dips, are left out.", "A reflectance is a flat surface's at normal incidence, and the colour is that of its mirror reflection in daylight. They and ε are means over polarisations. The film is free-standing and has that mean ε, and the sunlight is AM1.5G. The sphere is far smaller than the wavelength, and a value for a range is a mean over photon energy. The dip is the lowest clear local minimum from 390 to 750 nm, and its place is only rough.", "r²SCAN puts the filled d bands of Ag too high, so any transitions from them begin too low, in a true metal by some tenths of an eV. r²SCAN misplaces the f levels of La, so the transitions from or to them are unreliable.", "The lowest plasmon is taken as the first energy at which ε₁ rises through zero with an ε₂ under 2, or under 5 if that zero is sharp. The strongest peak of energy loss can lie far higher. Over 8 eV ε₁ often grazes zero, so the plasmon can be many eV wide, and another zero could have counted. Its energy hasn't been tested against measurement."], "structure": {"cell": {"a": 4.429, "c": 11.287}, "sites": [["La", "2a", 0, 0, 0], ["Ag", "4b", 0, 0.5, 0.2303], ["Sn", "2a", 0, 0, 0.3816], ["Si", "2a", 0, 0, 0.611]], "relaxed_in": "r²SCAN", "starting_structure": "a calculated one from the Open Quantum Materials Database"}, "values": {"unscreened_plasma_energy_of_free_electrons_eV": 4.08, "least_unscreened_plasma_energy_over_polarisations_eV": 3.75, "polarisation_of_plasmon_and_onset": "across c", "lowest_plasmon_eV": 12.28, "interband_onset_eV": 0.39, "reflectance_percent": {"450 nm": 50, "550 nm": 50, "633 nm": 48, "650 nm": 47}, "permittivity_at_633_nm": {"ε1": 4.5, "ε2": 16}, "dip_in_reflectance": {"wavelength_nm": 700, "reflectance_percent": 45}, "interband_ε2": {"0.5 eV": 9.1, "0.75 eV": 36, "1 eV": 36, "1.25 eV": 25, "1.5 eV": 18, "2 eV": 17, "3 eV": 15, "5 eV": 8.8}, "colour_CIELAB": {"L*": 76, "a*": -1, "b*": -1, "C*": 1}, "sunlight_absorbed_by_an_opaque_piece_percent": 46, "daylight_through_a_10_nm_film_percent": 26, "width_of_hyperbolic_range_eV": 0.0, "absorption_of_a_small_sphere_in_water_um2_per_um3": {"400 to 700 nm": 15, "700 to 1350 nm": 6.9}, "mean_interband_ε2_from_800_to_2500_nm": 28}, "ground_state": {"method": "r²SCAN", "program": "dft", "energy_above_hull_meV_per_atom": 22, "magnetic_order": "none"}, "notes_on_the_results": {"notes": ["The free electrons' plasma energy is 4.08 eV (4.2 across c and 3.7 along c). The plasmon is given for light polarised across c, where the crystal conducts best. That polarisation's ε₁ first rises through zero at 0.64 eV, but with an ε₂ of 21 that is too damped to count as a plasmon. The lowest zero that is sharp, or has little loss, is the plasmon at 12.28 eV.", "Up to 8 eV, the mean ε₂ of the transitions between bands has a local peak of 40 at 0.9 eV. For light polarised across c, the ε₂ of the transitions between bands first reaches 1 at 0.39 eV. A clear window, in which it stays under 1 just above the plasmon, is looked for only where the plasmon lies under 5 eV.", "At 633 nm, by axis, ε is 8.5 + 14i across c and −3.5 + 21i along c. Depending on the polarisation, it reflects 42% across c and 58% along c, a contrast of 15 points by the unrounded values.", "The absorption of a small sphere of it in water has no strong, clear peak between 0.5 and 5 eV, but rises to 58 μm² per μm³ by 5 eV. The sphere's plasmon needs ε₁ near −3.5 and a small ε₂.", "From 1.51 eV to 2.97 eV, ε₁ is negative for one polarisation and positive for another, and that is the widest of several such stretches. But to count as hyperbolic it has to be larger in size than ε₂ in both, and no such range is 0.05 eV wide. Within that stretch it comes nearest at 2.52 eV, where ε is 4.5 + 16i across c and −3.8 + 15i along c."]}, "run_times": {"this_property": ["r²SCAN single point with independent-particle optics (5 atoms, 512 k-points, 78 bands, k·p interpolation between the k-points): 61 s on 4 vCPUs (AMD EPYC)."]}}